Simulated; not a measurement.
{"formula": "NaSr3RuO6", "space_group": "R-3c", "property": "infrared spectrum", "method": {"name": "r²SCAN, from the harmonic vibrations at Γ and the Born charges, with those charges from Berry phases, and with the electronic permittivity in HSE06", "program": "dft", "known_error": "In our tests of r²SCAN on 200 measured infrared and Raman lines of 41 crystals, half of the frequencies were within 1.6% and nine in ten within 7%, soft ones worst, but no intensity was compared with a measurement; none of those tests was on a magnet."}, "notes": ["In our tests HSE06's electronic permittivity was 5% below the measured one in MnO, and 7 to 25% below PBEsol+U's in four oxides.", "By symmetry, the optical modes are 4A1g + 10Eg, seen in Raman spectra alone; 6A2u + 11Eu, seen in infrared spectra alone; and 5A1u + 6A2g, seen in neither.", "Only a few kinds of bond are examined in naming a mode's motion, so it may also stretch others.", "The lines are at their harmonic, transverse frequencies. Stability away from Γ wasn't calculated. Intensities are areas, averaged over directions and for a mole of the formula as it's written. A relative one has the largest as 100, and is null where symmetry forbids the line. Brackets give the direction of the field that is absorbed. Only the main shares of the kinetic energy are given.", "The remaining notes are on the crystal's structure and ground state.", "r²SCAN can choose the wrong magnetic order, or give one to a crystal that really has none."], "caution": "Some of these results are doubtful; see the notes after them.", "structure": {"cell": {"a": 9.632, "c": 11.511}, "sites": [["Na", "6a", 0, 0, 0.25], ["Sr", "18e", 0.3581, 0, 0.25], ["Ru", "6b", 0, 0, 0], ["O", "36f", 0.0229, 0.1774, 0.4005]], "relaxed_in": "r²SCAN", "starting_structure": "a measured one from the Crystallography Open Database"}, "values": {"infrared_active_lines": 17, "strongest_line_cm-1": 469, "its_intensity_km_per_mol": 1567, "total_intensity_km_per_mol": 8957, "highest_polar_longitudinal_frequency_cm-1": 655, "lines": [{"frequency_cm-1": 109, "symmetry": "Eu (⊥ c)", "relative_intensity": 2, "raman_active": false, "kinetic_energy": "Sr 93%"}, {"frequency_cm-1": 114, "symmetry": "A1g", "relative_intensity": null, "raman_active": true, "kinetic_energy": "Sr 100%"}, {"frequency_cm-1": 114, "symmetry": "A2u (∥ c)", "relative_intensity": 0, "raman_active": false, "kinetic_energy": "Sr 80%"}, {"frequency_cm-1": 124, "symmetry": "A2g", "relative_intensity": null, "raman_active": false, "kinetic_energy": "Sr 98%"}, {"frequency_cm-1": 126, "symmetry": "Eg", "relative_intensity": null, "raman_active": true, "kinetic_energy": "Sr 92%"}, {"frequency_cm-1": 133, "symmetry": "Eg", "relative_intensity": null, "raman_active": true, "kinetic_energy": "Sr 66%, Na 21%"}, {"frequency_cm-1": 139, "symmetry": "Eu (⊥ c)", "relative_intensity": 0, "raman_active": false, "kinetic_energy": "Sr 59%, Ru 28%"}, {"frequency_cm-1": 139, "symmetry": "A1u", "relative_intensity": null, "raman_active": false, "kinetic_energy": "Sr 71%, Ru 23%"}, {"frequency_cm-1": 163, "symmetry": "Eg", "relative_intensity": null, "raman_active": true, "kinetic_energy": "Sr 91%"}, {"frequency_cm-1": 166, "symmetry": "A2u (∥ c)", "relative_intensity": 10, "raman_active": false, "kinetic_energy": "Sr 60%, Ru 21%"}, {"frequency_cm-1": 181, "symmetry": "Eu (⊥ c)", "relative_intensity": 29, "raman_active": false, "kinetic_energy": "Ru 47%, O 30%, Sr 18%", "motion": "shifts RuO₆ groups"}, {"frequency_cm-1": 188, "symmetry": "A2g", "relative_intensity": null, "raman_active": false, "kinetic_energy": "Sr 96%"}, {"frequency_cm-1": 190, "symmetry": "A1u", "relative_intensity": null, "raman_active": false, "kinetic_energy": "Ru 46%, Sr 28%, O 26%", "motion": "shifts RuO₆ groups"}, {"frequency_cm-1": 195, "symmetry": "A2g", "relative_intensity": null, "raman_active": false, "kinetic_energy": "O 99%", "motion": "turns RuO₆ groups"}, {"frequency_cm-1": 195, "symmetry": "Eu (⊥ c)", "relative_intensity": 57, "raman_active": false, "kinetic_energy": "Na 39%, Sr 36%, O 20%"}, {"frequency_cm-1": 204, "symmetry": "Eg", "relative_intensity": null, "raman_active": true, "kinetic_energy": "Sr 47%, Na 41%"}, {"frequency_cm-1": 213, "symmetry": "Eu (⊥ c)", "relative_intensity": 12, "raman_active": false, "kinetic_energy": "Na 43%, Sr 34%"}, {"frequency_cm-1": 225, "symmetry": "A1g", "relative_intensity": null, "raman_active": true, "kinetic_energy": "O 100%", "motion": "turns RuO₆ groups"}, {"frequency_cm-1": 243, "symmetry": "Eg", "relative_intensity": null, "raman_active": true, "kinetic_energy": "O 98%", "motion": "turns RuO₆ groups"}, {"frequency_cm-1": 259, "symmetry": "Eg", "relative_intensity": null, "raman_active": true, "kinetic_energy": "O 70%, Na 27%", "motion": "turns RuO₆ groups"}, {"frequency_cm-1": 270, "symmetry": "A2u (∥ c)", "relative_intensity": 0, "raman_active": false, "kinetic_energy": "O 96%", "motion": "bends RuO₆ groups"}, {"frequency_cm-1": 296, "symmetry": "A2g", "relative_intensity": null, "raman_active": false, "kinetic_energy": "Na 87%"}, {"frequency_cm-1": 309, "symmetry": "A1u", "relative_intensity": null, "raman_active": false, "kinetic_energy": "O 99%", "motion": "bends RuO₆ groups"}, {"frequency_cm-1": 314, "symmetry": "A2u (∥ c)", "relative_intensity": 33, "raman_active": false, "kinetic_energy": "Na 81%"}, {"frequency_cm-1": 317, "symmetry": "Eu (⊥ c)", "relative_intensity": 0, "raman_active": false, "kinetic_energy": "O 98%", "motion": "bends RuO₆ groups"}, {"frequency_cm-1": 339, "symmetry": "Eu (⊥ c)", "relative_intensity": 1, "raman_active": false, "kinetic_energy": "O 89%", "motion": "bends RuO₆ groups"}, {"frequency_cm-1": 365, "symmetry": "Eu (⊥ c)", "relative_intensity": 65, "raman_active": false, "kinetic_energy": "O 73%, Ru 23%", "motion": "bends RuO₆ groups"}, {"frequency_cm-1": 377, "symmetry": "Eg", "relative_intensity": null, "raman_active": true, "kinetic_energy": "O 100%", "motion": "bends RuO₆ groups"}, {"frequency_cm-1": 389, "symmetry": "A2u (∥ c)", "relative_intensity": 36, "raman_active": false, "kinetic_energy": "O 77%, Ru 22%", "motion": "bends RuO₆ groups"}, {"frequency_cm-1": 396, "symmetry": "A2g", "relative_intensity": null, "raman_active": false, "kinetic_energy": "O 90%", "motion": "bends RuO₆ groups"}, {"frequency_cm-1": 398, "symmetry": "Eu (⊥ c)", "relative_intensity": 68, "raman_active": false, "kinetic_energy": "O 78%, Ru 21%", "motion": "bends RuO₆ groups"}, {"frequency_cm-1": 401, "symmetry": "Eg", "relative_intensity": null, "raman_active": true, "kinetic_energy": "O 100%", "motion": "bends RuO₆ groups"}, {"frequency_cm-1": 426, "symmetry": "A1g", "relative_intensity": null, "raman_active": true, "kinetic_energy": "O 100%", "motion": "bends RuO₆ groups"}, {"frequency_cm-1": 442, "symmetry": "A1u", "relative_intensity": null, "raman_active": false, "kinetic_energy": "O 82%, Ru 17%", "motion": "bends RuO₆ groups"}, {"frequency_cm-1": 466, "symmetry": "Eu (⊥ c)", "relative_intensity": 82, "raman_active": false, "kinetic_energy": "O 87%", "motion": "stretches Ru–O antisymmetrically"}, {"frequency_cm-1": 469, "symmetry": "A2u (∥ c)", "relative_intensity": 100, "raman_active": false, "kinetic_energy": "O 79%, Ru 17%", "motion": "stretches Ru–O antisymmetrically"}, {"frequency_cm-1": 513, "symmetry": "Eg", "relative_intensity": null, "raman_active": true, "kinetic_energy": "O 100%", "motion": "stretches Ru–O antisymmetrically"}, {"frequency_cm-1": 529, "symmetry": "A1u", "relative_intensity": null, "raman_active": false, "kinetic_energy": "O 86%", "motion": "stretches Ru–O antisymmetrically"}, {"frequency_cm-1": 536, "symmetry": "Eu (⊥ c)", "relative_intensity": 75, "raman_active": false, "kinetic_energy": "O 84%", "motion": "stretches Ru–O antisymmetrically"}, {"frequency_cm-1": 547, "symmetry": "Eg", "relative_intensity": null, "raman_active": true, "kinetic_energy": "O 99%", "motion": "stretches Ru–O antisymmetrically"}, {"frequency_cm-1": 638, "symmetry": "A2g", "relative_intensity": null, "raman_active": false, "kinetic_energy": "O 100%", "motion": "stretches Ru–O symmetrically"}, {"frequency_cm-1": 652, "symmetry": "A1g", "relative_intensity": null, "raman_active": true, "kinetic_energy": "O 100%", "motion": "stretches Ru–O symmetrically"}]}, "ground_state": {"method": "r²SCAN", "program": "dft", "energy_above_hull_meV_per_atom": 0, "magnetic_order": "antiferromagnetic"}, "notes_on_the_results": {"notes": ["The second strongest line, at 466 cm⁻¹, is 82% as strong as the strongest, so a small error could make them change places.", "The Born charges, as means over directions and each element's atoms, are 0.95 for Na, 2.62 for Sr, 5.32 for Ru and −2.35 for O. A line's dipole needn't follow from the mean Born charges, since their principal values run from 0.69 to 1.47 for Na, from 2.01 to 3.27 for Sr and from −3.84 to −1.51 for O.", "The remaining notes are on the crystal's structure and ground state.", "Without a U, the gap in r²SCAN of a compound with moments on an open d shell can be several times too narrow.", "The ground state leaves out spin–orbit coupling, which is strong on Ru, and can change or remove the moments, and with them the order and any gap."]}, "run_times": {"this_property": ["r²SCAN finite-difference Γ-point phonons with their ground state (22 atoms, 54 k-points, spin-polarised): 5.0 min on 16 vCPUs (AMD EPYC).", "r²SCAN single point with Berry-phase polarisation, 13 runs (22 atoms, 5×5×5 k-mesh, spin-polarised): 12 to 45 s each on 16 vCPUs (AMD EPYC), summing to 8.1 min.", "HSE06 single point (22 atoms, 3×3×3 k-mesh, spin-polarised): 38 s on 16 vCPUs (AMD EPYC).", "HSE06 DFPT permittivity and Born charges with their ground state (22 atoms, 3×3×3 k-mesh, further k-points of its own for the field's response, spin-polarised): 3.5 min on 32 vCPUs (AMD EPYC).", "Together these used 5.6 vCPU-hours."]}}